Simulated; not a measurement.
{"formula": "Cs5InBr6", "space_group": "C2/m", "property": "band gap", "method": {"name": "HSE06, without phonons or spin–orbit coupling, but for the values that name the coupling", "program": "dft"}, "notes": ["Coordinates of k are in the reciprocal axes of the conventional cell."], "structure": {"cell": {"a": 8.708, "b": 15.078, "c": 8.704, "beta": 109.54}, "sites": [["Cs", "2a", 0, 0, 0], ["Cs", "4g", 0, 0.3294, 0], ["Cs", "4h", 0, 0.1654, 0.5], ["In", "2d", 0, 0.5, 0.5], ["Br", "4i", 0.2652, 0, 0.7438], ["Br", "8j", 0.2378, 0.3414, 0.7392]], "relaxed_in": "r²SCAN+rVV10", "starting_structure": "a calculated one from the Alexandria database"}, "values": {"band_gap_eV": 4.53, "gap_type": "direct", "valence_top_at": "zone-boundary point k = (0, 0, 0.5)", "conduction_bottom_at": "zone-boundary point k = (0, 0, 0.5)", "least_direct_gap_eV": 4.53, "band_gap_with_spin_orbit_eV": 4.48}, "ground_state": {"method": "r²SCAN+rVV10", "program": "dft", "energy_above_hull_meV_per_atom": 62, "band_gap_eV": 3.99, "magnetic_order": "none"}, "notes_on_the_results": {"notes": ["The gap with spin–orbit coupling is HSE06's, less the 0.05 eV that the coupling takes from the gap in r²SCAN on this structure."], "on_the_method": {"known_error": "In our tests on ten ionic halides to which it gave 4 to 6 eV, HSE06 was 1.1 to 2.6 eV narrower than the measured band gap."}}, "run_times": {"this_property": ["HSE06 single point with band energies (12 atoms, 12 k-points, bands at 7 k-points): 12 s on 16 vCPUs (AMD EPYC).", "r²SCAN single point, 2 runs (12 atoms): 11 s (3×3×3 k-mesh) and 30 s (80 k-points) on 4 vCPUs (Intel Xeon).", "r²SCAN single point with band energies, 2 runs (12 atoms, 3×3×3 k-mesh): 9 s (bands at 77 k-points) and 12 s (bands at 44 k-points) on 16 vCPUs (Intel Xeon).", "r²SCAN single point with band energies (12 atoms, 3×3×3 k-mesh, bands at 17 k-points): 22 s on 4 vCPUs (Intel Xeon).", "r²SCAN+SOC single point with band energies (12 atoms, 3×3×3 k-mesh, with a search for the band edges over many further k-points): 19 s on 16 vCPUs (Intel Xeon).", "Together these used 18 vCPU-minutes.", "Of these, the runs added for a study of the band edges with spin–orbit coupling (methods run: r²SCAN, r²SCAN+SOC) used 15 vCPU-minutes.", "A calculation may also rest on runs that weren't added for it."]}}